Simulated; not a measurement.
{"formula": "LaAs2", "space_group": "Cc", "property": "point defect", "of": {"defect": "P on As's site", "site": ["As", "4a", 0.3201, 0.3735, 0.9687]}, "method": {"name": "r²SCAN supercell at one k-point, searched from several starting structures in PBEsol, corrected for its size, and set against HSE06's band edges", "program": "VASP 6.6.1, with our DFT code for the band edges and the permittivity, and pydefect 0.10.1 for the correction"}, "notes": ["An electron that might trap itself beside it wasn't sought. Only the nearest neighbours are listed, so longer bonds may be left out."], "caution": "Some of these results are doubtful; see the notes after them.", "values": {"host_band_gap_eV": 1.05, "stable_charges": [0], "transition_levels": [], "formation_energy_with_fermi_level_at_valence_band_top_eV": {"0": 0.09}, "formation_energy_with_fermi_level_in_mid_gap_eV": 0.09, "growth_for_these_energies": {"favours_the_defect": "most", "chemical_potentials_from_elements_at_0_K_eV": {"P": -0.1, "As": -0.03}, "in_equilibrium_with": ["solid LaAs from the Materials Project", "solid LaP₅ from the Materials Project"]}}, "structure": {"cell": {"a": 12.981, "b": 14.556, "c": 9.155, "beta": 134.81}, "sites": [["La", "4a", 0, 0.0405, 0], ["La", "4a", 0.1048, 0.4584, 0.304], ["La", "4a", 0.1833, 0.2218, 0.6023], ["La", "4a", 0.3898, 0.1973, 0.2067], ["As", "4a", 0.0803, 0.1286, 0.7864], ["As", "4a", 0.2029, 0.3772, 0.0967], ["As", "4a", 0.2926, 0.1274, 0.4276], ["As", "4a", 0.3136, 0.0256, 0.6752], ["As", "4a", 0.3201, 0.3735, 0.9687], ["As", "4a", 0.3947, 0.3725, 0.6937], ["As", "4a", 0.479, 0.1188, 0.9879], ["As", "4a", 0.4858, 0.2477, 0.6289]], "relaxed_in": "r²SCAN", "starting_structure": "a measured one from the Crystallography Open Database"}, "ground_state": {"method": "r²SCAN", "program": "our DFT code", "energy_above_hull_meV_per_atom": 0, "magnetic_order": "none"}, "notes_on_the_results": {"notes": ["Charges from +2 to −2 were calculated, in a supercell of 48 atoms whose images lie 9.8 Å apart. There, at one mean-value k-point, away from Γ, VASP relaxed 17 defect structures with PBEsol, and then, with r²SCAN, the best at each charge that the defect held. A relaxation stops, often at its first step in the second functional, once it is predicted to gain under 4 meV more in the first or 8 meV in the second, and that gain is counted. One that runs out of steps may have up to 50 meV left. The size correction (after Kumagai and Oba) uses a static permittivity of 25 to 26 by axis. Of three sites it is on the one that is lowest at a charge of 0, by 0.01 and 0.06 eV in PBEsol. Its other charges were started only there, and on another site its levels may differ. Of the eight sites that As has, only three were calculated.", "Aligned by the mean electrostatic potential, HSE06's valence-band top lies 0.16 eV below r²SCAN's, and its conduction-band bottom 0.09 eV above r²SCAN's, whose gap is 0.80 eV with the supercell's settings. Unless it is said below, a deep level stays put while those edges move, so its depth changes by that edge's shift.", "The defect is neutral at every Fermi level, with no level in the gap.", "At a charge of 0, it has 2 As at 2.35 Å, where As had 2 As at 2.45 to 2.49 Å.", "Much of the conduction-band bottom lies on La, whose 4f levels r²SCAN misplaces, so the defect's levels are less sure than usual.", "Another form of this crystal is 1 meV per atom lower, so this one may be unstable to a distortion that this supercell can't hold.", "The remaining notes are on the crystal's structure and ground state.", "At its size, the gap in r²SCAN is typically 20 to 40% too narrow, by our tests, and can be under half the real one."], "on_the_method": {"known_error": "This sort of defect wasn't checked systematically, but donors' levels deeper than 0.1 eV were 0.4 eV from measured ones on average, and anion vacancies' 0.6 eV; formation energies were 0.5 eV off for Schottky and Frenkel pairs, nearly all in halides, and a like calculation of neutral oxygen vacancies was 0.8 eV off."}}, "run_times": {"this_property": ["Our DFT code, r²SCAN single point (24 atoms, 16 k-points): 32 s on 4 vCPUs (Intel Xeon).", "Our DFT code, HSE06 single point with band energies (24 atoms, 3×3×3 k-mesh, bands at 3 k-points): 11 min on 32 vCPUs (Intel Xeon).", "Our DFT code, r²SCAN single point with band energies (24 atoms, 36 k-points, bands at 4 k-points): 29 s on 16 vCPUs (Intel Xeon).", "Our DFT code, r²SCAN DFPT Γ-point phonons, permittivity and Born charges with their ground state (24 atoms, 48 k-points, further k-points of its own for the field's response): 14 min on 16 vCPUs (Intel Xeon).", "pydefect, finite-size charge corrections, 12 runs: 2 to 3 s each on 4 vCPUs (Intel Xeon), summing to 27 s.", "Its runs, timed or not, include those on the perfect crystal, and any on an element, but not those behind its hull of competing phases."]}}